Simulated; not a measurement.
{"material": "amorphous SiO₂/largely crystalline HfO₂ with an oxide layer of Dy, at 3.6×10¹⁴ cations/cm²", "family": "thinner and thicker dipole layers between amorphous silica and largely crystalline hafnia", "design": {"dopant": "Dy", "codopant": null, "share": 50, "cations": 4}, "added_cations_1e14_per_cm2": {"Dy": 3.63}, "method": "Learned potentials made this structure. NEP89 quenched the two films, and PET-MAD relaxed them, and then, with every mass set to 25 u, melted the middle of the stack at 5000 K, held it at 3200 K for 4.5 ps, cooled it to 1400 K in 9 ps and then to 100 K, and relaxed it. r²SCAN in our DFT code at 500 eV (PAW, Γ point, dipole correction) then relaxed it for up to 12 steps, towards 0.12 eV/Å. Atoms tagged 0 stayed where the potentials put them, and those tagged 2 moved as one body. The undoped stacks' and crystalline oxides' values were calculated beforehand in our DFT code, with the same PAW files. A threshold shift is the vacuum step of a blank, which is the same stack with a layer of HfO₂, less this stack's. The learned potential is poor for open 4f shells, so it melted Y in place of Dy, and only the DFT relaxation tells the two apart. There Dy is trivalent, with its 4f electrons held in the core, so their levels are left out of the gap. The blank's layer has as many cations as this one. What HSE06 adds to the blank is taken from a blank with eight. No cell was tested for whether bonds still join the silica to the hafnia.", "check_against_measurements": "At this dose the method failed its check. With La, Al and Y, mean shifts from the blank were 0.165 V off, where predicting no shift gives 0.166, though the three came out in the measured order. From the stack with no layer, which wasn't the check's zero, they were 0.05 V off. The measured values were interpolated or scaled from other doses, and the other elements and quantities are unchecked at this one. Measured with Dy alone, in other stacks: about −0.25 V from a 1 nm cap, of which an unknown share reached the interface (Van Elshocht et al., Journal of Vacuum Science and Technology B 27, 209, 2009).", "limits": "There is no silicon channel, gate metal or fixed charge, and the layer was put at the interface by hand. The potentials have no explicit long-range electrostatics. PET-MAD's energies favour large dipoles more than r²SCAN's do, so it probably exaggerates differences between layers. The slab's free faces can set its gap. The melt's height is fixed by an assumed volume for each oxide, which the added thickness mostly repeats.", "note": "This is one small glass. Its step scatters from glass to glass by 0.6 to 1.2 V, depending on the layer, so only the mean of many is a prediction. A state's shares are as our DFT code divides it among the atoms, and another division would give other shares.", "caution": "Some of these results are doubtful; see the notes after them.", "zero_of_the_shifts": "The blank only adds HfO₂ to HfO₂, which should shift nothing, yet its vacuum step lies 0.21 ± 0.05 V from that of the stack with no layer, for an unknown cause. So the zero of these shifts is unsure by about that much, and those from the blank were mostly more negative than the measured ones. This layer's mean shift is negative from the blank and positive from the stack with no layer, so the calculation doesn't show which way it moves a threshold.", "threshold_shift_of_all_cells_V": {"mean": -0.096, "standard_error": 0.072, "cells": 127, "mean_from_the_stack_with_no_layer": 0.116}, "r2SCAN": {"vacuum_step_hafnia_less_silica_eV": -1.026, "slab_gap_eV": 4.41, "highest_filled_state_shares": {"Si": 0.0, "O": 0.95, "Hf": 0.03, "Dy": 0.01}, "lowest_empty_state_shares": {"Si": 0.01, "O": 0.41, "Hf": 0.56, "Dy": 0.02}, "threshold_shift_V": -0.308, "largest_force_left_eV_per_angstrom": 0.091, "dopants": {"Dy": {"effective_coordination_number": 5.48, "oxygen_bond_angstrom": 2.278, "share_of_its_oxygens_on_Si": 0.55, "share_of_its_oxygens_on_Hf": 0.65}}, "Si_O_Si_bridges": 41, "oxygens_on_one_Si": 14, "O_O_bonds": 0}, "structure_from_the_learned_potentials": {"cell_angstrom": [10.5, 10.5, 28.0], "elements": "Si O O Si Si O O O O Si O O O Si O Si O Si O O O O Si O Si Si Si Si O O Si O O O Si Si Si Si O O O O Si O O O Si O O O O O O O O Si O O O O O O O O O Si O Si O Si O Si O O O Hf O O Hf O Hf Hf Hf O O Hf Hf O Hf O O O Hf O Hf O O O O O Hf Hf O O Hf O Hf O O O O O O Hf Hf O O Hf O O O O O Hf O Hf O O O Hf O Hf O O O Hf Hf O O Hf O O O O O Dy O O O O Dy Dy O Dy", "tags": "0111101011101010110111000111001100110100100001010011111111011110001000012122112121212112222112111121222122111121111221221211222222122112121121211111111111", "positions_angstrom": [[6.169, 8.598, 8.589], [0.593, 0.111, 11.676], [9.744, 3.133, 9.875], [9.8, 10.034, 10.944], [5.646, 4.471, 18.06], [3.147, 6.063, 6.83], [2.864, 5.123, 10.917], [7.966, 6.501, 6.086], [5.5, 8.152, 10.038], [8.176, 7.931, 12.253], [7.088, 4.177, 17.348], [3.481, 0.656, 8.249], [5.659, 1.666, 13.06], [1.668, 5.991, 7.52], [6.549, 7.887, 12.55], [1.436, 3.488, 6.22], [1.884, 9.225, 13.443], [1.718, 0.274, 12.841], [7.749, 8.847, 8.78], [2.317, 6.897, 14.19], [5.06, 1.29, 10.245], [1.612, 7.343, 11.617], [9.06, 3.06, 6.566], [9.16, 4.525, 7.21], [2.323, 1.757, 8.437], [10.361, 3.897, 11.161], [4.694, 1.093, 11.832], [1.66, 6.146, 10.524], [2.502, 4.258, 5.207], [5.231, 5.897, 5.43], [8.866, 7.883, 9.466], [6.99, 4.485, 13.67], [0.892, 1.212, 8.958], [1.892, 6.64, 8.999], [5.325, 8.521, 11.621], [8.42, 3.784, 13.732], [6.396, 6.218, 6.573], [2.51, 7.853, 12.858], [6.425, 4.864, 7.511], [9.197, 1.808, 7.6], [8.736, 7.298, 13.613], [5.918, 7.503, 7.429], [6.14, 3.351, 6.934], [2.119, 2.193, 6.884], [5.834, 2.175, 8.003], [2.841, 2.896, 9.473], [3.899, 4.96, 5.857], [4.019, 7.86, 12.318], [10.445, 3.09, 5.626], [4.702, 3.563, 6.184], [4.828, 5.961, 14.516], [1.271, 3.175, 11.586], [0.243, 5.388, 10.65], [9.366, 4.02, 12.417], [5.38, 10.058, 11.928], [2.771, 3.488, 10.986], [3.975, 2.983, 11.928], [9.088, 0.67, 10.041], [7.493, 2.953, 6.051], [2.764, 4.449, 15.204], [8.344, 7.166, 10.838], [10.126, 8.803, 9.915], [8.402, 2.121, 13.894], [9.209, 6.753, 8.417], [0.376, 6.528, 6.599], [5.028, 0.92, 8.668], [8.729, 9.453, 12.039], [9.854, 1.72, 9.082], [5.696, 10.062, 8.168], [9.309, 6.097, 6.969], [1.32, 4.409, 7.58], [3.336, 5.97, 15.115], [7.393, 10.051, 20.975], [8.36, 6.724, 16.329], [2.139, 2.315, 22.74], [5.643, 3.686, 21.265], [5.793, 0.966, 18.458], [5.877, 7.615, 16.915], [3.895, 6.27, 22.368], [2.131, 8.649, 19.17], [2.143, 3.685, 21.268], [5.429, 9.773, 17.198], [9.142, 8.937, 21.268], [7.412, 9.393, 17.66], [5.645, 5.125, 22.791], [7.542, 2.09, 18.522], [0.357, 7.238, 18.695], [7.391, 7.525, 20.784], [0.395, 6.272, 22.368], [0.39, 7.524, 20.783], [9.142, 7.566, 22.741], [6.066, 9.827, 15.279], [2.116, 10.045, 17.661], [5.644, 10.375, 22.791], [2.111, 4.704, 17.328], [0.509, 0.787, 17.095], [9.029, 6.173, 18.73], [9.16, 3.485, 18.933], [2.14, 7.565, 22.743], [9.255, 4.15, 15.113], [2.142, 8.936, 21.269], [7.394, 6.271, 22.367], [3.887, 7.524, 20.784], [2.15, 0.936, 19.094], [0.393, 1.022, 22.366], [0.393, 10.049, 20.977], [0.401, 2.141, 18.7], [4.194, 3.902, 17.503], [0.409, 3.419, 17.029], [0.427, 5.986, 16.905], [0.389, 2.273, 20.781], [3.282, 6.359, 16.69], [3.693, 0.762, 17.091], [9.143, 4.861, 17.142], [7.333, 7.527, 18.482], [9.143, 10.375, 22.791], [3.886, 2.273, 20.782], [6.777, 1.128, 14.725], [0.394, 4.801, 20.978], [2.143, 10.374, 22.792], [2.135, 3.418, 19.001], [5.64, 2.316, 22.737], [2.153, 6.104, 18.856], [3.89, 7.323, 18.539], [2.146, 5.123, 22.793], [3.893, 1.022, 22.366], [9.14, 2.316, 22.737], [3.893, 4.8, 20.978], [5.64, 7.566, 22.739], [9.143, 3.687, 21.265], [5.559, 5.937, 18.726], [7.394, 1.023, 22.364], [3.892, 10.049, 20.978], [9.172, 0.945, 18.968], [3.631, 8.801, 17.158], [5.642, 8.937, 21.267], [3.949, 2.039, 18.632], [7.388, 2.276, 20.781], [5.744, 3.318, 19.224], [9.266, 10.028, 17.406], [9.144, 5.125, 22.791], [9.253, 8.644, 19.084], [7.394, 4.802, 20.975], [0.498, 8.662, 17.18], [9.327, 9.661, 15.427], [6.649, 7.242, 14.936], [3.128, 0.638, 12.148], [5.695, 2.427, 15.531], [1.233, 1.215, 14.025], [8.17, 1.402, 16.636], [10.176, 7.706, 15.242], [10.204, 1.922, 15.289], [5.501, 8.619, 19.155], [4.946, 3.67, 13.932]]}, "structure_after_r2SCAN": {"cell_angstrom": [10.5, 10.5, 28.0], "elements": "Si O O Si Si O O O O Si O O O Si O Si O Si O O O O Si O Si Si Si Si O O Si O O O Si Si Si Si O O O O Si O O O Si O O O O O O O O Si O O O O O O O O O Si O Si O Si O Si O O O Hf O O Hf O Hf Hf Hf O O Hf Hf O Hf O O O Hf O Hf O O O O O Hf Hf O O Hf O Hf O O O O O O Hf Hf O O Hf O O O O O Hf O Hf O O O Hf O Hf O O O Hf Hf O O Hf O O O O O Dy O O O O Dy Dy O Dy", "tags": "0111101011101010110111000111001100110100100001010011111111011110001000012122112121212112222112111121222122111121111221221211222222122112121121211111111111", "positions_angstrom": [[6.169, 8.598, 8.589], [0.627, 0.01, 11.7], [9.73, 3.166, 9.783], [9.818, 10.002, 10.949], [5.844, 4.11, 17.734], [3.147, 6.063, 6.83], [2.843, 5.094, 10.933], [7.966, 6.501, 6.086], [5.516, 8.074, 10.006], [8.218, 7.83, 12.191], [7.298, 3.864, 17.035], [3.481, 0.656, 8.249], [5.74, 1.579, 12.924], [1.668, 5.991, 7.52], [6.598, 7.745, 12.509], [1.436, 3.488, 6.22], [2.026, 9.148, 13.432], [1.846, 0.159, 12.762], [7.749, 8.847, 8.78], [2.307, 6.729, 14.05], [5.128, 1.283, 10.224], [1.616, 7.357, 11.56], [9.06, 3.06, 6.566], [9.16, 4.525, 7.21], [2.323, 1.757, 8.437], [10.334, 3.913, 11.074], [4.763, 0.952, 11.762], [1.665, 6.127, 10.507], [2.502, 4.258, 5.207], [5.231, 5.897, 5.43], [8.878, 7.894, 9.435], [7.062, 4.373, 13.789], [0.892, 1.212, 8.958], [1.892, 6.64, 8.999], [5.383, 8.407, 11.594], [8.496, 3.651, 13.622], [6.396, 6.218, 6.573], [2.564, 7.776, 12.79], [6.425, 4.864, 7.511], [9.197, 1.808, 7.6], [8.812, 7.011, 13.425], [5.918, 7.503, 7.429], [6.14, 3.351, 6.934], [2.119, 2.193, 6.884], [5.834, 2.175, 8.003], [2.84, 2.886, 9.481], [3.899, 4.96, 5.857], [4.066, 7.759, 12.261], [10.445, 3.09, 5.626], [4.702, 3.563, 6.184], [4.808, 5.704, 14.167], [1.21, 3.166, 11.552], [0.234, 5.407, 10.612], [9.255, 4.049, 12.25], [5.489, 9.95, 11.858], [2.74, 3.456, 11.007], [3.9, 2.897, 11.961], [9.122, 0.69, 10.099], [7.493, 2.953, 6.051], [2.815, 4.197, 14.921], [8.355, 7.123, 10.758], [10.136, 8.812, 9.878], [8.517, 1.998, 13.662], [9.209, 6.753, 8.417], [0.376, 6.528, 6.599], [5.028, 0.92, 8.668], [8.749, 9.368, 12.031], [9.854, 1.72, 9.082], [5.696, 10.062, 8.168], [9.309, 6.097, 6.969], [1.32, 4.409, 7.58], [3.364, 5.731, 14.846], [7.606, 9.631, 20.635], [8.54, 6.394, 16.182], [2.352, 1.895, 22.401], [5.856, 3.267, 20.925], [5.978, 0.569, 18.152], [6.052, 7.248, 16.546], [4.108, 5.85, 22.028], [2.336, 8.264, 18.822], [2.356, 3.265, 20.928], [5.63, 9.407, 16.853], [9.355, 8.517, 20.928], [7.607, 9.032, 17.328], [5.858, 4.705, 22.452], [7.725, 1.673, 18.219], [0.589, 6.886, 18.379], [7.604, 7.105, 20.444], [0.608, 5.852, 22.028], [0.603, 7.104, 20.444], [9.356, 7.146, 22.401], [6.209, 9.667, 14.993], [2.31, 9.674, 17.3], [5.858, 9.955, 22.451], [2.291, 4.354, 17.074], [0.685, 0.437, 16.752], [9.273, 5.784, 18.523], [9.336, 3.077, 18.652], [2.353, 7.145, 22.403], [9.465, 3.96, 14.908], [2.355, 8.516, 20.929], [7.608, 5.852, 22.027], [4.1, 7.104, 20.445], [2.347, 0.527, 18.759], [0.606, 0.602, 22.026], [0.606, 9.63, 20.638], [0.597, 1.723, 18.385], [4.38, 3.59, 17.16], [0.576, 3.076, 16.783], [0.619, 5.632, 16.645], [0.602, 1.854, 20.442], [3.425, 6.042, 16.425], [3.862, 0.431, 16.738], [9.342, 4.504, 16.982], [7.552, 7.154, 18.117], [9.356, 9.955, 22.451], [4.099, 1.854, 20.442], [6.938, 0.928, 14.52], [0.608, 4.381, 20.638], [2.356, 9.954, 22.452], [2.358, 3.002, 18.671], [5.853, 1.897, 22.397], [2.358, 5.704, 18.594], [4.108, 6.966, 18.222], [2.359, 4.704, 22.453], [4.106, 0.603, 22.026], [9.353, 1.897, 22.397], [4.106, 4.38, 20.638], [5.854, 7.146, 22.4], [9.356, 3.268, 20.926], [5.767, 5.569, 18.404], [7.607, 0.603, 22.024], [4.105, 9.63, 20.638], [9.36, 0.551, 18.632], [3.834, 8.453, 16.833], [5.855, 8.518, 20.927], [4.138, 1.657, 18.282], [7.601, 1.856, 20.441], [5.936, 2.929, 18.866], [9.468, 9.64, 17.044], [9.357, 4.705, 22.451], [9.467, 8.263, 18.729], [7.607, 4.382, 20.636], [0.71, 8.297, 16.845], [9.523, 9.243, 15.108], [6.827, 6.576, 14.641], [3.203, 0.459, 11.952], [5.85, 2.147, 15.425], [1.501, 1.178, 13.917], [8.372, 1.065, 16.298], [10.336, 7.268, 14.998], [10.342, 1.741, 15.06], [5.715, 8.217, 18.817], [4.923, 3.408, 13.928]]}, "notes_on_the_results": {"known_limit": "Where our DFT code holds a lanthanide's 4f shell in the core, it uses pslibrary's PAW files with an added f projector. That projector was set by agreement with VASP, so a repeat in VASP isn't wholly independent. "}, "run_times": ["melt and quench of 2 cells with the learned potential PET-MAD, 64 runs (154 atoms): 2,453 to 8,651 s each on 4 vCPUs (AMD EPYC, Intel Xeon).", "r²SCAN relaxation in our DFT code, 128 runs (154 atoms): 119 to 1,497 s each on 16 vCPUs (AMD EPYC, Intel Xeon).", "HSE06 single point in our DFT code, 4 runs (154 atoms): 420 to 805 s each on 16 vCPUs (AMD EPYC, Intel Xeon)."]}